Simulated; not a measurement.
{"material": "amorphous SiO₂/largely crystalline HfO₂ with an oxide layer of 50% Lu and 50% Mg", "family": "dipole layers between amorphous silica and largely crystalline hafnia", "design": {"dopant": "Mg", "codopant": "Lu", "share": 50}, "added_cations_1e14_per_cm2": {"Lu": 3.63, "Mg": 3.63}, "method": "Learned potentials made this structure. NEP89 quenched the two films, and PET-MAD relaxed them, and then, with every mass set to 25 u, melted the middle of the stack at 5000 K, held it at 3200 K for 4.5 ps, cooled it to 1400 K in 9 ps and then to 100 K, and relaxed it. r²SCAN at 500 eV (PAW, Γ point, dipole correction) then relaxed it for up to 12 steps, towards 0.12 eV/Å. Atoms tagged 0 stayed where the potentials put them, and those tagged 2 moved as one body. The undoped stacks' and crystalline oxides' values were calculated beforehand in the DFT code, with the same PAW files. A threshold shift is the vacuum step of a blank, which is the same stack with a layer of HfO₂, less this stack's.", "check_against_measurements": "This method missed its check: for six elements, differences between mean shifts were 0.32 V off, where 0.25 was allowed and predicting no change gives 0.44. That supports a large change's direction, and not its size. The other quantities are unchecked. No measured shift was compared for Lu.", "limits": "There is no silicon channel, gate metal or fixed charge, and the layer was put at the interface by hand. The potentials have no explicit long-range electrostatics. PET-MAD's energies favour large dipoles more than r²SCAN's do, so it probably exaggerates differences between layers. The slab's free faces can set its gap. The melt's height is fixed by an assumed volume for each oxide, which the added thickness mostly repeats.", "note": "This is one small glass. Its step scatters from glass to glass by 0.6 to 1.2 V, depending on the layer, so only the mean of many is a prediction. A state's shares are as the DFT code divides it among the atoms, and another division would give other shares.", "zero_of_the_shifts": "The blank only adds HfO₂ to HfO₂, which should shift nothing, yet its vacuum step lies 0.26 ± 0.05 V from that of the stack with no layer, for an unknown cause. So the zero of these shifts is unsure by about that much, and those from the blank were mostly more negative than the measured ones.", "threshold_shift_of_all_cells_V": {"mean": -0.289, "standard_error": 0.077, "cells": 128, "mean_from_the_stack_with_no_layer": -0.025}, "r2SCAN": {"vacuum_step_hafnia_less_silica_eV": -2.45, "slab_gap_eV": 3.313, "highest_filled_state_shares": {"O": 0.87, "Si": 0.03, "Hf": 0.0, "Lu": 0.1, "Mg": 0.0}, "lowest_empty_state_shares": {"O": 0.4, "Si": 0.0, "Hf": 0.6, "Lu": 0.0, "Mg": 0.0}, "threshold_shift_V": 0.554, "largest_force_left_eV_per_angstrom": 0.059, "dopants": {"Lu": {"effective_coordination_number": 5.29, "oxygen_bond_angstrom": 2.211, "share_of_its_oxygens_on_Si": 0.77, "share_of_its_oxygens_on_Hf": 0.32}, "Mg": {"effective_coordination_number": 4.25, "oxygen_bond_angstrom": 2.018, "share_of_its_oxygens_on_Si": 0.73, "share_of_its_oxygens_on_Hf": 0.47}}, "Si_O_Si_bridges": 39, "oxygens_on_one_Si": 18, "O_O_bonds": 0}, "structure_from_the_learned_potentials": {"cell_angstrom": [10.5, 10.5, 28.0], "elements": "O O O O Si Si O Si Si Si Si O O Si O O O O Si O O O Si O O O Si Si O Si Si Si Si O O O O Si O O O Si O Si O O O O Si O O O O O O Si Si O Si O O O O O Si O O O O Si O O Hf O O O O O O O O O O O O O O Hf O Hf O Hf O O Hf O O O O O Hf Hf O Hf O O O O O Hf O Hf Hf Hf O Hf O Hf O Hf O O O O O O Hf Hf Hf O Hf O O O Hf Hf Hf O O O O Hf Hf O Lu Mg O Lu O O O O Lu Mg O O Mg O O Lu Mg O", "tags": "111001101011111101001001001001000101011101111011100000110100111010100101112111121122211222112212121121212222222112221212121211122212112121121112111111111111111111", "positions_angstrom": [[1.138, 4.356, 11.004], [0.285, 1.141, 13.715], [1.815, 2.344, 15.546], [1.158, 9.436, 7.089], [10.282, 9.322, 7.896], [4.862, 4.561, 15.653], [4.393, 7.192, 10.799], [3.871, 9.848, 6.404], [9.495, 1.111, 12.616], [7.702, 5.45, 6.355], [3.542, 0.373, 9.299], [5.952, 7.78, 13.014], [1.053, 6.752, 9.918], [1.119, 4.676, 12.587], [0.216, 3.746, 13.609], [10.192, 1.036, 11.136], [6.388, 6.367, 6.156], [8.731, 10.158, 12.951], [8.786, 3.986, 8.748], [4.925, 8.612, 6.234], [10.296, 4.506, 8.835], [4.45, 1.598, 8.725], [5.206, 7.167, 6.916], [0.035, 9.021, 14.749], [5.641, 7.363, 8.482], [8.546, 9.056, 5.316], [4.556, 7.128, 12.43], [4.771, 2.083, 7.212], [7.656, 3.997, 5.62], [1.046, 5.204, 9.574], [1.164, 9.407, 5.478], [3.706, 4.853, 7.812], [9.131, 0.048, 5.718], [4.739, 4.996, 9.062], [3.899, 6.18, 6.876], [8.088, 3.76, 10.189], [9.299, 10.493, 7.348], [7.853, 5.101, 11.137], [2.577, 4.233, 13.087], [3.33, 7.808, 13.238], [9.624, 7.906, 7.435], [9.038, 9.085, 14.21], [4.75, 5.489, 12.727], [4.13, 4.008, 12.889], [4.235, 0.23, 10.818], [0.422, 7.996, 5.069], [1.968, 0.597, 9.715], [6.558, 5.901, 10.601], [5.327, 6.365, 9.73], [3.931, 3.467, 6.98], [6.352, 2.299, 7.08], [4.395, 0.877, 6.168], [0.125, 0.099, 5.012], [2.744, 9.601, 5.219], [7.718, 9.357, 15.16], [0.724, 10.44, 10.528], [9.46, 7.758, 5.799], [0.69, 6.193, 12.933], [7.792, 2.586, 6.426], [8.871, 6.288, 5.579], [9.044, 6.111, 10.897], [7.61, 4.847, 12.716], [8.484, 2.258, 12.877], [8.246, 1.367, 5.436], [4.367, 1.123, 12.211], [8.867, 2.793, 7.637], [8.851, 7.681, 13.413], [2.251, 5.004, 8.51], [7.91, 5.144, 7.96], [0.444, 2.504, 14.697], [3.472, 9.816, 7.991], [10.4, 9.442, 9.505], [1.965, 2.244, 17.58], [5.58, 0.621, 13.206], [1.571, 9.415, 22.985], [3.489, 7.679, 17.372], [8.693, 7.73, 17.26], [0.882, 0.35, 17.817], [5.765, 2.379, 18.959], [6.813, 5.917, 22.988], [3.323, 9.539, 19.258], [2.803, 9.334, 15.514], [1.885, 7.665, 21.168], [9.628, 9.42, 22.936], [9.625, 5.924, 22.943], [5.957, 9.36, 18.988], [8.802, 9.408, 19.229], [5.666, 0.667, 22.557], [4.416, 4.174, 20.975], [8.258, 5.92, 21.466], [3.438, 0.819, 17.217], [4.885, 7.502, 18.771], [4.415, 0.667, 20.97], [7.141, 4.169, 21.172], [7.442, 6.066, 16.961], [7.14, 0.668, 21.172], [3.36, 5.966, 19.342], [4.371, 5.927, 22.933], [8.431, 5.971, 19.323], [1.357, 6.641, 15.786], [5.67, 4.169, 22.56], [4.728, 0.593, 18.853], [7.14, 7.669, 21.175], [4.397, 4.099, 18.825], [1.889, 0.667, 21.168], [9.668, 0.669, 20.982], [9.627, 2.418, 22.937], [6.814, 9.419, 22.988], [1.886, 4.171, 21.163], [3.003, 9.416, 21.452], [4.372, 9.42, 22.925], [9.737, 0.814, 18.869], [2.324, 9.443, 17.434], [0.423, 0.667, 22.563], [9.667, 4.171, 20.983], [5.665, 7.668, 22.561], [0.278, 5.628, 18.398], [0.424, 4.168, 22.564], [9.716, 2.719, 15.684], [0.421, 7.666, 22.566], [8.424, 0.7, 17.387], [1.57, 5.914, 22.986], [6.275, 5.308, 15.373], [1.57, 2.421, 22.979], [5.752, 5.641, 18.452], [3.229, 2.286, 19.325], [7.094, 2.27, 17.385], [3.006, 5.919, 21.455], [8.256, 9.419, 21.464], [4.373, 2.42, 22.924], [9.471, 4.172, 18.884], [6.814, 2.418, 22.984], [4.518, 2.757, 11.918], [1.077, 8.049, 18.235], [8.258, 2.418, 21.463], [9.811, 7.516, 18.885], [3.005, 2.42, 21.45], [8.018, 4.119, 17.448], [8.424, 2.378, 19.352], [9.668, 7.666, 20.982], [0.329, 2.658, 18.69], [2.071, 6.109, 17.493], [7.334, 9.379, 17.374], [4.415, 7.667, 20.972], [8.184, 3.638, 14.439], [7.294, 6.464, 13.767], [8.645, 5.813, 15.326], [10.398, 7.498, 11.408], [4.617, 3.497, 14.392], [4.998, 3.456, 16.863], [5.9, 0.467, 17.012], [3.719, 5.627, 15.87], [1.858, 9.833, 13.708], [10.3, 6.718, 14.675], [3.156, 0.952, 13.279], [1.086, 9.426, 11.732], [3.13, 7.364, 15.14], [2.599, 4.145, 17.731], [6.798, 2.311, 15.416], [4.828, 1.398, 15.23], [6.66, 9.57, 13.349], [6.172, 7.715, 17.067]]}, "structure_after_r2SCAN": {"cell_angstrom": [10.5, 10.5, 28.0], "elements": "O O O O Si Si O Si Si Si Si O O Si O O O O Si O O O Si O O O Si Si O Si Si Si Si O O O O Si O O O Si O Si O O O O Si O O O O O O Si Si O Si O O O O O Si O O O O Si O O Hf O O O O O O O O O O O O O O Hf O Hf O Hf O O Hf O O O O O Hf Hf O Hf O O O O O Hf O Hf Hf Hf O Hf O Hf O Hf O O O O O O Hf Hf Hf O Hf O O O Hf Hf Hf O O O O Hf Hf O Lu Mg O Lu O O O O Lu Mg O O Mg O O Lu Mg O", "tags": "111001101011111101001001001001000101011101111011100000110100111010100101112111121122211222112212121121212222222112221212121211122212112121121112111111111111111111", "positions_angstrom": [[1.171, 4.278, 10.958], [0.477, 1.05, 13.625], [1.99, 2.235, 15.467], [1.158, 9.436, 7.089], [10.282, 9.322, 7.896], [5.096, 4.376, 15.524], [4.446, 7.145, 10.776], [3.871, 9.848, 6.404], [9.668, 1.029, 12.555], [7.702, 5.45, 6.355], [3.591, 0.347, 9.278], [6.078, 7.655, 12.98], [1.09, 6.716, 9.912], [1.25, 4.576, 12.536], [0.359, 3.669, 13.601], [10.308, 1.003, 11.069], [6.388, 6.367, 6.156], [8.942, 10.05, 12.863], [8.786, 3.986, 8.748], [4.925, 8.612, 6.234], [10.291, 4.508, 8.822], [4.45, 1.598, 8.725], [5.206, 7.167, 6.916], [0.25, 8.906, 14.649], [5.641, 7.363, 8.482], [8.546, 9.056, 5.316], [4.676, 7.029, 12.379], [4.771, 2.083, 7.212], [7.656, 3.997, 5.62], [1.052, 5.17, 9.561], [1.164, 9.407, 5.478], [3.706, 4.853, 7.812], [9.131, 0.048, 5.718], [4.762, 4.971, 9.047], [3.899, 6.18, 6.876], [8.103, 3.728, 10.182], [9.299, 10.493, 7.348], [7.899, 5.076, 11.106], [2.705, 4.049, 12.975], [3.454, 7.726, 13.176], [9.624, 7.906, 7.435], [9.248, 8.99, 14.13], [4.833, 5.388, 12.659], [4.267, 3.88, 12.782], [4.323, 0.12, 10.761], [0.422, 7.996, 5.069], [2.037, 0.607, 9.703], [6.617, 5.888, 10.561], [5.372, 6.331, 9.697], [3.931, 3.467, 6.98], [6.352, 2.299, 7.08], [4.395, 0.877, 6.168], [0.125, 0.099, 5.012], [2.744, 9.601, 5.219], [7.926, 9.241, 15.067], [0.82, 10.393, 10.477], [9.46, 7.758, 5.799], [0.861, 6.103, 12.878], [7.792, 2.586, 6.426], [8.871, 6.288, 5.579], [9.098, 6.082, 10.898], [7.667, 4.769, 12.672], [8.647, 2.164, 12.806], [8.246, 1.367, 5.436], [4.558, 1.01, 12.127], [8.867, 2.793, 7.637], [9.006, 7.588, 13.352], [2.251, 5.004, 8.51], [7.91, 5.144, 7.96], [0.607, 2.384, 14.64], [3.472, 9.816, 7.991], [10.442, 9.411, 9.5], [2.279, 2.039, 17.459], [5.822, 0.49, 13.041], [1.946, 9.184, 22.832], [3.799, 7.486, 17.212], [8.998, 7.54, 17.114], [1.204, 0.142, 17.703], [6.111, 2.175, 18.78], [7.188, 5.686, 22.835], [3.679, 9.309, 19.117], [3.056, 9.186, 15.412], [2.26, 7.434, 21.015], [10.003, 9.189, 22.782], [10.0, 5.694, 22.79], [6.283, 9.159, 18.855], [9.132, 9.187, 19.104], [6.041, 0.437, 22.403], [4.79, 3.944, 20.822], [8.632, 5.69, 21.313], [3.748, 0.618, 17.073], [5.18, 7.318, 18.621], [4.79, 0.437, 20.817], [7.516, 3.939, 21.019], [7.724, 5.868, 16.871], [7.515, 0.438, 21.019], [3.683, 5.766, 19.196], [4.746, 5.696, 22.78], [8.755, 5.752, 19.179], [1.604, 6.517, 15.707], [6.044, 3.938, 22.407], [5.065, 0.403, 18.694], [7.514, 7.438, 21.021], [4.729, 3.888, 18.669], [2.264, 0.437, 21.015], [10.043, 0.438, 20.829], [10.002, 2.188, 22.784], [7.189, 9.188, 22.835], [2.261, 3.94, 21.009], [3.378, 9.186, 21.299], [4.747, 9.189, 22.772], [10.052, 0.589, 18.72], [2.625, 9.236, 17.328], [0.798, 0.436, 22.41], [10.042, 3.94, 20.83], [6.04, 7.437, 22.407], [0.556, 5.407, 18.199], [0.798, 3.937, 22.41], [9.863, 2.54, 15.621], [0.796, 7.435, 22.413], [8.751, 0.46, 17.239], [1.945, 5.683, 22.833], [6.514, 5.122, 15.289], [1.945, 2.19, 22.826], [6.054, 5.442, 18.323], [3.576, 2.06, 19.189], [7.442, 2.036, 17.192], [3.381, 5.688, 21.302], [8.63, 9.188, 21.311], [4.748, 2.189, 22.771], [9.777, 3.946, 18.715], [7.189, 2.188, 22.831], [4.666, 2.638, 11.804], [1.413, 7.829, 18.17], [8.633, 2.188, 21.309], [10.123, 7.3, 18.724], [3.38, 2.189, 21.297], [8.28, 3.918, 17.331], [8.758, 2.148, 19.207], [10.043, 7.435, 20.829], [0.637, 2.441, 18.538], [2.374, 5.897, 17.36], [7.628, 9.174, 17.238], [4.79, 7.436, 20.819], [8.37, 3.553, 14.332], [7.458, 6.378, 13.734], [8.88, 5.66, 15.219], [10.483, 7.461, 11.41], [4.816, 3.345, 14.255], [5.23, 3.255, 16.712], [6.21, 0.267, 16.878], [3.945, 5.435, 15.746], [2.098, 9.686, 13.611], [10.522, 6.61, 14.627], [3.419, 0.828, 13.279], [1.228, 9.382, 11.667], [3.377, 7.217, 15.057], [2.895, 3.936, 17.645], [7.032, 2.14, 15.269], [5.071, 1.22, 15.101], [6.89, 9.428, 13.167], [6.464, 7.512, 16.938]]}, "run_times": ["melt and quench of 2 cells with the learned potential PET-MAD, 64 runs (162 atoms): 2,270 to 4,951 s each on 4 vCPUs (AMD EPYC, Intel Xeon).", "r²SCAN relaxation, 128 runs (162 atoms): 87 to 965 s each on 16 vCPUs (AMD EPYC, Intel Xeon).", "HSE06 single point, 4 runs (162 atoms): 624 to 1,263 s each on 16 vCPUs (AMD EPYC, Intel Xeon)."]}